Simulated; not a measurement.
{"material": "monolayer HfS₂ on NiSi₂(110)", "family": "contacts to monolayer semiconductors", "design": {"channel": "HfS2", "contact": "NiSi2", "face": "(110)"}, "system": "monolayer HfS₂ on NiSi₂(110)", "channel": "HfS₂", "contact": "NiSi₂", "contact_structure": "fluorite", "contact_face": "(110)", "method": "One unstrained sheet on a slab of the contact, relaxed in r²SCAN+rVV10 by our DFT code, with 0.1 eV of Gaussian smearing, from a structure that the learned potential PET-MAD had chosen and relaxed. The free sheet's HSE06 band edges, with spin–orbit shifts from r²SCAN in VASP, are placed by the electrostatic potential at the sheet's innermost atoms. The values are the cells' weighted mean.", "check_against_measurements": {"summary": "Against published spectra of 18 monolayers on clean conductors (such as those of Bruix et al.), hole barriers were 0.20 eV off (root mean square, and 0.64 at worst), and the change from one channel to another 0.13 eV off, while three monolayer transistors' electron barriers (Xing et al. and Liu et al.) were 0.16 to 0.63 eV under the calculated ones. The change from one contact to another is much less sure: in those spectra it was 0.23 eV off, no better than predicting no change (0.20), and in devices, mostly of thicker flakes that were calculated as one sheet, it was 0.34 eV off against 0.42, a gain that rests on one laboratory's series, with only 5 of 14 large calculated changes measured at half their size or more. One more measured contact gave no result, as its relaxation didn't settle. A later comparison, with one spectrum each of MoSSe, WSSe, PtTe₂, phosphorene, arsenene and PbI₂ (such as that of Sakano et al.), was worse: their hole barriers were 0.38 eV off (0.73 for phosphorene), and a change of channel 0.41 eV, against 0.73 for predicting none. Beyond those, only the dichalcogenides of Mo and W, PtSe₂, InSe and GaSe were compared. The other properties, the metallic compounds and most of the other contacts weren't.", "properties": {"electron barrier": {"bar": "missed, with an error of 0.23 eV in a change of contact in spectra, against 0.20 for predicting no change, though it met the bar in devices and, over all the spectra, for a change of channel", "least_change_taken_as_resolved": "0.45 eV"}, "hole barrier": {"bar": "missed, with an error of 0.23 eV in a change of contact in spectra, against 0.20 for predicting no change, though it met the bar in devices and, over all the spectra, for a change of channel", "least_change_taken_as_resolved": "0.45 eV"}}, "failed": {"a barrier's change between two contacts, against spectra": "an error in a change of 0.23 eV, against a bar of 0.40 and 0.20 for predicting no change, though it beat that against devices"}}, "limits": "This is an ideal, clean and static contact to an undoped sheet, unlike a metal that is evaporated straight onto one. The free sheet's edges are moved rigidly, which leaves out the contact's screening of the gap and the mixing of their states. Barriers read from transistors can be far lower. Only pure Fe, Co and Ni have spin, and no charge density wave is looked for, though a contact's free top layer can relax into one. The sheet can shift one thin slab's work function by up to about 0.3 eV.", "definitions": "The electron barrier is the sheet's conduction edge less the Fermi level, and the hole barrier the Fermi level less its valence edge. The spacing is between the two facing planes of atoms. The work of separation parts the two without letting either relax.", "free_sheet": {"structure": "1T", "lattice_A": [3.633, 3.633], "ionisation_energy_eV": 6.946, "electron_affinity_eV": 4.893}, "values": {"electron_barrier_eV": 0.339, "hole_barrier_eV": 1.714, "work_function_of_slab_underside_eV": 4.958, "vacuum_level_change_on_adding_sheet_eV": 0.247, "rigid_work_of_separation_J_per_m2": 0.344, "spacing_between_outer_planes_A": 3.141}, "cells": [{"contact_thickness": "5 planes", "contact_strains": [0.0345, 0.0045], "area_A2": 148.61, "weight": 0.5, "values": {"electron_barrier_eV": 0.365, "hole_barrier_eV": 1.688, "work_function_of_slab_underside_eV": 5.028, "vacuum_level_change_on_adding_sheet_eV": 0.206, "rigid_work_of_separation_J_per_m2": 0.335, "spacing_between_outer_planes_A": 3.168}, "largest_force_eV_per_A": 0.007, "structure_from_learned_potential": {"cell_A": [[-1.817, 9.439, 0.0], [-14.533, -6.293, 0.0], [0.0, 0.0, 27.564]], "symbols": ["Hf", "S", "S", "Hf", "S", "S", "Hf", "S", "S", "Hf", "S", "S", "Hf", "S", "S", "Hf", "S", "S", "Hf", "S", "S", "Hf", "S", "S", "Hf", "S", "S", "Hf", "S", "S", "Hf", "S", "S", "Hf", "S", "S", "Hf", "S", "S", "Si", "Si", "Si", "Si", "Si", "Si", "Si", "Si", "Si", "Si", "Si", "Si", "Si", "Si", "Ni", "Ni", "Ni", "Ni", "Ni", "Ni", "Ni", "Si", "Si", "Si", "Si", "Si", "Si", "Si", "Si", "Si", "Si", "Si", "Si", "Si", "Si", "Ni", "Ni", "Ni", "Ni", "Ni", "Ni", "Ni", "Si", "Si", "Si", "Si", "Si", "Si", "Si", "Si", "Si", "Si", "Si", "Si", "Si", "Si", "Ni", "Ni", "Ni", "Ni", "Ni", "Ni", "Ni", "Si", "Si", "Si", "Si", "Si", "Si", "Si", "Si", "Si", "Si", "Si", "Si", "Si", "Si", "Ni", "Ni", "Ni", "Ni", "Ni", "Ni", "Ni", "Si", "Si", "Si", "Si", "Si", "Si", "Si", "Si", "Si", "Si", "Si", "Si", "Si", "Si", "Ni", "Ni", "Ni", "Ni", "Ni", "Ni", "Ni"], "positions_A": [[-22.308, 1.491, 19.064], [-22.302, 3.571, 20.526], [-20.498, 2.578, 17.594], [-24.118, 4.628, 19.113], [-24.137, 6.749, 20.503], [-22.304, 5.682, 17.672], [-18.68, 1.513, 19.08], [-18.682, 3.593, 20.531], [-16.842, 2.552, 17.669], [-20.493, 4.652, 19.114], [-20.509, 6.746, 20.545], [-18.683, 5.721, 17.653], [-22.307, 7.79, 19.086], [-22.318, 9.895, 20.5], [-20.474, 8.838, 17.667], [-16.863, 4.657, 19.112], [-16.855, 6.742, 20.555], [-15.032, 5.675, 17.669], [-18.677, 7.801, 19.142], [-18.699, 9.905, 20.551], [-16.864, 8.843, 17.682], [-13.224, 4.629, 19.146], [-13.23, 6.735, 20.564], [-11.435, 5.686, 17.677], [-15.038, 7.783, 19.113], [-15.018, 9.882, 20.535], [-13.21, 8.786, 17.63], [-16.861, 10.936, 19.144], [-16.872, 13.037, 20.563], [-15.058, 11.981, 17.679], [-9.588, 4.62, 19.039], [-9.56, 6.701, 20.506], [-7.766, 5.686, 17.566], [-11.402, 7.768, 19.142], [-11.417, 9.889, 20.535], [-9.612, 8.829, 17.675], [-13.218, 10.911, 19.064], [-13.188, 13.005, 20.506], [-11.389, 11.938, 17.578], [-13.041, -2.67, 14.635], [-6.546, -1.326, 14.618], [-11.489, 0.925, 14.611], [-0.056, 0.025, 14.665], [-4.984, 2.271, 14.65], [-9.929, 4.518, 14.606], [-3.426, 5.867, 14.678], [-8.898, -0.242, 14.638], [-2.395, 1.101, 14.615], [-7.337, 3.354, 14.61], [-10.458, -3.837, 14.667], [-0.845, 4.698, 14.643], [-5.771, 6.948, 14.604], [-13.829, 2.003, 14.668], [-1.363, 7.078, 14.554], [-9.407, 2.141, 14.616], [-12.52, -5.051, 14.557], [-2.918, 3.476, 14.578], [-7.85, 5.732, 14.622], [-10.965, -1.449, 14.586], [-4.474, -0.118, 14.61], [-13.106, 3.821, 12.769], [-6.618, 5.169, 12.769], [-9.732, -2.023, 12.769], [-14.663, 0.225, 12.769], [-3.244, -0.674, 12.769], [-8.175, 1.573, 12.769], [-1.687, 2.922, 12.769], [-7.266, -3.146, 12.769], [-2.595, 7.641, 12.769], [-5.709, 0.45, 12.769], [-10.64, 2.697, 12.769], [-13.754, -4.495, 12.769], [-4.152, 4.045, 12.769], [-12.197, -0.899, 12.769], [-14.208, -2.135, 12.631], [-7.721, -0.787, 12.631], [-12.651, 1.461, 12.631], [-1.233, 0.562, 12.631], [-6.164, 2.809, 12.631], [-11.094, 5.057, 12.631], [-4.606, 6.405, 12.631], [-11.419, 0.899, 10.813], [-4.931, 2.248, 10.813], [-9.862, 4.495, 10.813], [-12.976, -2.697, 10.813], [-3.374, 5.843, 10.813], [-6.488, -1.348, 10.813], [0.0, 0.0, 10.813], [-7.396, 3.371, 10.813], [-0.908, 4.72, 10.813], [-5.839, 6.967, 10.813], [-8.953, -0.225, 10.813], [-13.884, 2.023, 10.813], [-2.465, 1.124, 10.813], [-10.51, -3.821, 10.813], [-12.522, -5.057, 10.838], [-7.85, 5.731, 10.838], [-10.965, -1.461, 10.838], [-1.362, 7.08, 10.838], [-4.477, -0.112, 10.838], [-9.408, 2.135, 10.838], [-2.92, 3.484, 10.838], [-9.732, -2.023, 8.901], [-3.244, -0.674, 8.901], [-8.175, 1.573, 8.901], [-13.106, 3.821, 8.901], [-1.687, 2.922, 8.901], [-6.618, 5.169, 8.901], [-14.663, 0.225, 8.901], [-5.709, 0.45, 8.901], [-13.754, -4.495, 8.901], [-4.152, 4.045, 8.901], [-7.266, -3.146, 8.901], [-12.197, -0.899, 8.901], [-2.595, 7.641, 8.901], [-10.64, 2.697, 8.901], [-12.651, 1.461, 8.983], [-6.164, 2.809, 8.983], [-11.094, 5.057, 8.983], [-14.208, -2.135, 8.983], [-4.606, 6.405, 8.983], [-7.721, -0.787, 8.983], [-1.233, 0.562, 8.983], [-9.862, 4.495, 7.0], [-3.374, 5.843, 7.0], [-6.488, -1.348, 7.0], [-11.419, 0.899, 7.0], [0.0, 0.0, 7.0], [-4.931, 2.248, 7.0], [-12.976, -2.697, 7.0], [-5.839, 6.967, 7.0], [-13.884, 2.023, 7.0], [-2.465, 1.124, 7.0], [-7.396, 3.371, 7.0], [-10.51, -3.821, 7.0], [-0.908, 4.72, 7.0], [-8.953, -0.225, 7.0], [-10.965, -1.461, 7.114], [-4.477, -0.112, 7.114], [-9.408, 2.135, 7.114], [-12.522, -5.057, 7.114], [-2.92, 3.484, 7.114], [-7.85, 5.731, 7.114], [-1.362, 7.08, 7.114]]}, "structure_after_dft": {"cell_A": [[-1.817, 9.439, 0.0], [-14.533, -6.293, 0.0], [0.0, 0.0, 27.564]], "symbols": ["Hf", "S", "S", "Hf", "S", "S", "Hf", "S", "S", "Hf", "S", "S", "Hf", "S", "S", "Hf", "S", "S", "Hf", "S", "S", "Hf", "S", "S", "Hf", "S", "S", "Hf", "S", "S", "Hf", "S", "S", "Hf", "S", "S", "Hf", "S", "S", "Si", "Si", "Si", "Si", "Si", "Si", "Si", "Si", "Si", "Si", "Si", "Si", "Si", "Si", "Ni", "Ni", "Ni", "Ni", "Ni", "Ni", "Ni", "Si", "Si", "Si", "Si", "Si", "Si", "Si", "Si", "Si", "Si", "Si", "Si", "Si", "Si", "Ni", "Ni", "Ni", "Ni", "Ni", "Ni", "Ni", "Si", "Si", "Si", "Si", "Si", "Si", "Si", "Si", "Si", "Si", "Si", "Si", "Si", "Si", "Ni", "Ni", "Ni", "Ni", "Ni", "Ni", "Ni", "Si", "Si", "Si", "Si", "Si", "Si", "Si", "Si", "Si", "Si", "Si", "Si", "Si", "Si", "Ni", "Ni", "Ni", "Ni", "Ni", "Ni", "Ni", "Si", "Si", "Si", "Si", "Si", "Si", "Si", "Si", "Si", "Si", "Si", "Si", "Si", "Si", "Ni", "Ni", "Ni", "Ni", "Ni", "Ni", "Ni"], "positions_A": [[-22.289, 1.505, 19.153], [-22.281, 3.583, 20.613], [-20.474, 2.566, 17.694], [-24.098, 4.643, 19.192], [-24.114, 6.757, 20.596], [-22.287, 5.688, 17.753], [-18.662, 1.505, 19.168], [-18.667, 3.594, 20.616], [-16.831, 2.552, 17.753], [-20.474, 4.656, 19.186], [-20.483, 6.745, 20.622], [-18.657, 5.712, 17.734], [-22.287, 7.794, 19.164], [-22.301, 9.894, 20.593], [-20.461, 8.84, 17.747], [-16.848, 4.65, 19.191], [-16.843, 6.744, 20.632], [-15.02, 5.689, 17.756], [-18.659, 7.801, 19.208], [-18.671, 9.899, 20.63], [-16.841, 8.852, 17.758], [-13.204, 4.645, 19.224], [-13.211, 6.75, 20.644], [-11.407, 5.707, 17.764], [-15.028, 7.791, 19.194], [-15.01, 9.891, 20.623], [-13.203, 8.818, 17.734], [-16.841, 10.943, 19.217], [-16.849, 13.043, 20.641], [-15.032, 12.0, 17.763], [-9.571, 4.644, 19.14], [-9.547, 6.723, 20.602], [-7.753, 5.695, 17.672], [-11.382, 7.789, 19.22], [-11.395, 9.903, 20.623], [-9.586, 8.843, 17.762], [-13.206, 10.933, 19.165], [-13.179, 13.026, 20.605], [-11.383, 11.966, 17.692], [-13.043, -2.678, 14.582], [-6.552, -1.333, 14.577], [-11.491, 0.917, 14.574], [-0.06, 0.018, 14.593], [-4.989, 2.264, 14.588], [-9.933, 4.511, 14.572], [-3.43, 5.862, 14.596], [-8.896, -0.24, 14.584], [-2.399, 1.099, 14.579], [-7.335, 3.356, 14.576], [-10.455, -3.841, 14.591], [-0.846, 4.692, 14.587], [-5.773, 6.948, 14.574], [-13.827, 1.997, 14.592], [-1.365, 7.074, 14.523], [-9.41, 2.136, 14.553], [-12.526, -5.06, 14.525], [-2.92, 3.477, 14.533], [-7.851, 5.729, 14.559], [-10.969, -1.46, 14.537], [-4.476, -0.118, 14.549], [-13.106, 3.821, 12.722], [-6.618, 5.169, 12.722], [-9.732, -2.023, 12.722], [-14.663, 0.225, 12.722], [-3.244, -0.674, 12.722], [-8.175, 1.573, 12.722], [-1.687, 2.922, 12.722], [-7.266, -3.146, 12.722], [-2.595, 7.641, 12.722], [-5.709, 0.45, 12.722], [-10.64, 2.697, 12.722], [-13.754, -4.495, 12.722], [-4.152, 4.045, 12.722], [-12.197, -0.899, 12.722], [-14.208, -2.135, 12.605], [-7.721, -0.787, 12.605], [-12.651, 1.461, 12.605], [-1.233, 0.562, 12.605], [-6.164, 2.809, 12.605], [-11.094, 5.057, 12.605], [-4.606, 6.405, 12.605], [-11.419, 0.899, 10.781], [-4.931, 2.248, 10.781], [-9.862, 4.495, 10.781], [-12.976, -2.697, 10.781], [-3.374, 5.843, 10.781], [-6.488, -1.348, 10.781], [0.0, 0.0, 10.781], [-7.396, 3.371, 10.781], [-0.908, 4.72, 10.781], [-5.839, 6.967, 10.781], [-8.953, -0.225, 10.781], [-13.884, 2.023, 10.781], [-2.465, 1.124, 10.781], [-10.51, -3.821, 10.781], [-12.522, -5.057, 10.796], [-7.85, 5.731, 10.796], [-10.965, -1.461, 10.796], [-1.362, 7.08, 10.796], [-4.477, -0.112, 10.796], [-9.408, 2.135, 10.796], [-2.92, 3.484, 10.796], [-9.732, -2.023, 8.875], [-3.244, -0.674, 8.875], [-8.175, 1.573, 8.875], [-13.106, 3.821, 8.875], [-1.687, 2.922, 8.875], [-6.618, 5.169, 8.875], [-14.663, 0.225, 8.875], [-5.709, 0.45, 8.875], [-13.754, -4.495, 8.875], [-4.152, 4.045, 8.875], [-7.266, -3.146, 8.875], [-12.197, -0.899, 8.875], [-2.595, 7.641, 8.875], [-10.64, 2.697, 8.875], [-12.651, 1.461, 8.948], [-6.164, 2.809, 8.948], [-11.094, 5.057, 8.948], [-14.208, -2.135, 8.948], [-4.606, 6.405, 8.948], [-7.721, -0.787, 8.948], [-1.233, 0.562, 8.948], [-9.862, 4.495, 6.998], [-3.374, 5.843, 6.998], [-6.488, -1.348, 6.998], [-11.419, 0.899, 6.998], [0.0, 0.0, 6.998], [-4.931, 2.248, 6.998], [-12.976, -2.697, 6.998], [-5.839, 6.967, 6.998], [-13.884, 2.023, 6.998], [-2.465, 1.124, 6.998], [-7.396, 3.371, 6.998], [-10.51, -3.821, 6.998], [-0.908, 4.72, 6.998], [-8.953, -0.225, 6.998], [-10.965, -1.461, 7.08], [-4.477, -0.112, 7.08], [-9.408, 2.135, 7.08], [-12.522, -5.057, 7.08], [-2.92, 3.484, 7.08], [-7.85, 5.731, 7.08], [-1.362, 7.08, 7.08]]}}, {"contact_thickness": "6 planes", "contact_strains": [0.0345, 0.0045], "area_A2": 148.61, "weight": 0.5, "values": {"electron_barrier_eV": 0.313, "hole_barrier_eV": 1.74, "work_function_of_slab_underside_eV": 4.888, "vacuum_level_change_on_adding_sheet_eV": 0.289, "rigid_work_of_separation_J_per_m2": 0.353, "spacing_between_outer_planes_A": 3.114}, "largest_force_eV_per_A": 0.003, "structure_from_learned_potential": {"cell_A": [[-1.817, 9.439, 0.0], [-14.533, -6.293, 0.0], [0.0, 0.0, 29.441]], "symbols": ["Hf", "S", "S", "Hf", "S", "S", "Hf", "S", "S", "Hf", "S", "S", "Hf", "S", "S", "Hf", "S", "S", "Hf", "S", "S", "Hf", "S", "S", "Hf", "S", "S", "Hf", "S", "S", "Hf", "S", "S", "Hf", "S", "S", "Hf", "S", "S", "Si", "Si", "Si", "Si", "Si", "Si", "Si", "Si", "Si", "Si", "Si", "Si", "Si", "Si", "Ni", "Ni", "Ni", "Ni", "Ni", "Ni", "Ni", "Si", "Si", "Si", "Si", "Si", "Si", "Si", "Si", "Si", "Si", "Si", "Si", "Si", "Si", "Ni", "Ni", "Ni", "Ni", "Ni", "Ni", "Ni", "Si", "Si", "Si", "Si", "Si", "Si", "Si", "Si", "Si", "Si", "Si", "Si", "Si", "Si", "Ni", "Ni", "Ni", "Ni", "Ni", "Ni", "Ni", "Si", "Si", "Si", "Si", "Si", "Si", "Si", "Si", "Si", "Si", "Si", "Si", "Si", "Si", "Ni", "Ni", "Ni", "Ni", "Ni", "Ni", "Ni", "Si", "Si", "Si", "Si", "Si", "Si", "Si", "Si", "Si", "Si", "Si", "Si", "Si", "Si", "Ni", "Ni", "Ni", "Ni", "Ni", "Ni", "Ni", "Si", "Si", "Si", "Si", "Si", "Si", "Si", "Si", "Si", "Si", "Si", "Si", "Si", "Si", "Ni", "Ni", "Ni", "Ni", "Ni", "Ni", "Ni"], "positions_A": [[-19.659, -3.114, 20.971], [-19.633, -1.016, 22.398], [-17.826, -2.111, 19.482], [-21.482, 0.043, 21.022], [-21.494, 2.145, 22.441], [-19.684, 1.093, 19.556], [-16.023, -3.122, 21.014], [-16.043, -0.998, 22.401], [-14.229, -2.06, 19.554], [-17.84, 0.018, 20.923], [-17.807, 2.106, 22.377], [-16.01, 1.056, 19.44], [-19.661, 3.175, 21.026], [-19.671, 5.287, 22.434], [-17.873, 4.235, 19.557], [-14.208, 0.034, 20.984], [-14.227, 2.154, 22.377], [-12.391, 1.088, 19.551], [-16.027, 3.173, 20.915], [-16.001, 5.252, 22.384], [-14.208, 4.246, 19.439], [-10.583, 0.06, 20.996], [-10.601, 2.155, 22.423], [-8.773, 1.124, 19.533], [-12.398, 3.198, 20.959], [-12.408, 5.299, 22.38], [-10.564, 4.244, 19.546], [-14.214, 6.339, 20.946], [-14.213, 8.419, 22.405], [-12.406, 7.427, 19.474], [-6.952, 0.057, 20.987], [-6.938, 2.145, 22.424], [-5.118, 1.064, 19.535], [-8.766, 3.205, 21.02], [-8.788, 5.308, 22.43], [-6.956, 4.246, 19.557], [-10.587, 6.358, 20.96], [-10.588, 8.438, 22.411], [-8.749, 7.39, 19.546], [-13.047, -2.67, 16.5], [-6.555, -1.319, 16.532], [-11.485, 0.925, 16.533], [-0.079, 0.029, 16.484], [-5.008, 2.282, 16.502], [-9.925, 4.52, 16.552], [-3.456, 5.876, 16.484], [-8.873, -0.262, 16.497], [-2.399, 1.099, 16.538], [-7.326, 3.338, 16.523], [-10.428, -3.855, 16.484], [-0.837, 4.693, 16.508], [-5.774, 6.939, 16.545], [-13.808, 1.994, 16.486], [-1.362, 7.084, 16.526], [-9.407, 2.12, 16.475], [-12.52, -5.062, 16.528], [-2.92, 3.498, 16.501], [-7.851, 5.727, 16.453], [-10.962, -1.477, 16.51], [-4.475, -0.104, 16.465], [-13.106, 3.821, 14.673], [-6.618, 5.169, 14.673], [-9.732, -2.023, 14.673], [-14.663, 0.225, 14.673], [-3.244, -0.674, 14.673], [-8.175, 1.573, 14.673], [-1.687, 2.922, 14.673], [-7.266, -3.146, 14.673], [-2.595, 7.641, 14.673], [-5.709, 0.45, 14.673], [-10.64, 2.697, 14.673], [-13.754, -4.495, 14.673], [-4.152, 4.045, 14.673], [-12.197, -0.899, 14.673], [-14.208, -2.135, 14.483], [-7.721, -0.787, 14.483], [-12.651, 1.461, 14.483], [-1.233, 0.562, 14.483], [-6.164, 2.809, 14.483], [-11.094, 5.057, 14.483], [-4.606, 6.405, 14.483], [-11.419, 0.899, 12.673], [-4.931, 2.248, 12.673], [-9.862, 4.495, 12.673], [-12.976, -2.697, 12.673], [-3.374, 5.843, 12.673], [-6.488, -1.348, 12.673], [0.0, 0.0, 12.673], [-7.396, 3.371, 12.673], [-0.908, 4.72, 12.673], [-5.839, 6.967, 12.673], [-8.953, -0.225, 12.673], [-13.884, 2.023, 12.673], [-2.465, 1.124, 12.673], [-10.51, -3.821, 12.673], [-12.522, -5.057, 12.751], [-7.85, 5.731, 12.751], [-10.965, -1.461, 12.751], [-1.362, 7.08, 12.751], [-4.477, -0.112, 12.751], [-9.408, 2.135, 12.751], [-2.92, 3.484, 12.751], [-9.732, -2.023, 10.837], [-3.244, -0.674, 10.837], [-8.175, 1.573, 10.837], [-13.106, 3.821, 10.837], [-1.687, 2.922, 10.837], [-6.618, 5.169, 10.837], [-14.663, 0.225, 10.837], [-5.709, 0.45, 10.837], [-13.754, -4.495, 10.837], [-4.152, 4.045, 10.837], [-7.266, -3.146, 10.837], [-12.197, -0.899, 10.837], [-2.595, 7.641, 10.837], [-10.64, 2.697, 10.837], [-12.651, 1.461, 10.772], [-6.164, 2.809, 10.772], [-11.094, 5.057, 10.772], [-14.208, -2.135, 10.772], [-4.606, 6.405, 10.772], [-7.721, -0.787, 10.772], [-1.233, 0.562, 10.772], [-9.862, 4.495, 8.864], [-3.374, 5.843, 8.864], [-6.488, -1.348, 8.864], [-11.419, 0.899, 8.864], [0.0, 0.0, 8.864], [-4.931, 2.248, 8.864], [-12.976, -2.697, 8.864], [-5.839, 6.967, 8.864], [-13.884, 2.023, 8.864], [-2.465, 1.124, 8.864], [-7.396, 3.371, 8.864], [-10.51, -3.821, 8.864], [-0.908, 4.72, 8.864], [-8.953, -0.225, 8.864], [-10.965, -1.461, 9.013], [-4.477, -0.112, 9.013], [-9.408, 2.135, 9.013], [-12.522, -5.057, 9.013], [-2.92, 3.484, 9.013], [-7.85, 5.731, 9.013], [-1.362, 7.08, 9.013], [-8.175, 1.573, 7.0], [-1.687, 2.922, 7.0], [-6.618, 5.169, 7.0], [-9.732, -2.023, 7.0], [-14.663, 0.225, 7.0], [-3.244, -0.674, 7.0], [-13.106, 3.821, 7.0], [-4.152, 4.045, 7.0], [-12.197, -0.899, 7.0], [-2.595, 7.641, 7.0], [-5.709, 0.45, 7.0], [-10.64, 2.697, 7.0], [-13.754, -4.495, 7.0], [-7.266, -3.146, 7.0], [-11.094, 5.057, 7.081], [-4.606, 6.405, 7.081], [-7.721, -0.787, 7.081], [-12.651, 1.461, 7.081], [-1.233, 0.562, 7.081], [-6.164, 2.809, 7.081], [-14.208, -2.135, 7.081]]}, "structure_after_dft": {"cell_A": [[-1.817, 9.439, 0.0], [-14.533, -6.293, 0.0], [0.0, 0.0, 29.441]], "symbols": ["Hf", "S", "S", "Hf", "S", "S", "Hf", "S", "S", "Hf", "S", "S", "Hf", "S", "S", "Hf", "S", "S", "Hf", "S", "S", "Hf", "S", "S", "Hf", "S", "S", "Hf", "S", "S", "Hf", "S", "S", "Hf", "S", "S", "Hf", "S", "S", "Si", "Si", "Si", "Si", "Si", "Si", "Si", "Si", "Si", "Si", "Si", "Si", "Si", "Si", "Ni", "Ni", "Ni", "Ni", "Ni", "Ni", "Ni", "Si", "Si", "Si", "Si", "Si", "Si", "Si", "Si", "Si", "Si", "Si", "Si", "Si", "Si", "Ni", "Ni", "Ni", "Ni", "Ni", "Ni", "Ni", "Si", "Si", "Si", "Si", "Si", "Si", "Si", "Si", "Si", "Si", "Si", "Si", "Si", "Si", "Ni", "Ni", "Ni", "Ni", "Ni", "Ni", "Ni", "Si", "Si", "Si", "Si", "Si", "Si", "Si", "Si", "Si", "Si", "Si", "Si", "Si", "Si", "Ni", "Ni", "Ni", "Ni", "Ni", "Ni", "Ni", "Si", "Si", "Si", "Si", "Si", "Si", "Si", "Si", "Si", "Si", "Si", "Si", "Si", "Si", "Ni", "Ni", "Ni", "Ni", "Ni", "Ni", "Ni", "Si", "Si", "Si", "Si", "Si", "Si", "Si", "Si", "Si", "Si", "Si", "Si", "Si", "Si", "Ni", "Ni", "Ni", "Ni", "Ni", "Ni", "Ni"], "positions_A": [[-19.656, -3.109, 21.023], [-19.633, -1.008, 22.454], [-17.835, -2.086, 19.55], [-21.471, 0.044, 21.068], [-21.483, 2.148, 22.488], [-19.675, 1.106, 19.603], [-16.012, -3.11, 21.055], [-16.033, -0.989, 22.446], [-14.22, -2.056, 19.597], [-17.836, 0.034, 20.981], [-17.806, 2.124, 22.433], [-16.016, 1.071, 19.502], [-19.65, 3.185, 21.069], [-19.662, 5.296, 22.479], [-17.865, 4.25, 19.601], [-14.197, 0.04, 21.018], [-14.222, 2.156, 22.419], [-12.382, 1.085, 19.591], [-16.02, 3.185, 20.962], [-16.0, 5.263, 22.436], [-14.204, 4.248, 19.495], [-10.574, 0.053, 21.038], [-10.593, 2.148, 22.467], [-8.759, 1.113, 19.583], [-12.388, 3.193, 20.995], [-12.407, 5.291, 22.429], [-10.557, 4.238, 19.59], [-14.206, 6.341, 20.992], [-14.208, 8.422, 22.453], [-12.391, 7.412, 19.536], [-6.945, 0.046, 21.035], [-6.937, 2.143, 22.473], [-5.122, 1.077, 19.591], [-8.757, 3.197, 21.062], [-8.776, 5.3, 22.478], [-6.947, 4.252, 19.603], [-10.579, 6.342, 21.011], [-10.585, 8.433, 22.461], [-8.749, 7.386, 19.598], [-13.041, -2.678, 16.457], [-6.551, -1.326, 16.468], [-11.479, 0.917, 16.468], [-0.072, 0.022, 16.45], [-5.001, 2.272, 16.457], [-9.921, 4.514, 16.474], [-3.448, 5.869, 16.45], [-8.885, -0.255, 16.457], [-2.407, 1.104, 16.467], [-7.333, 3.342, 16.465], [-10.441, -3.847, 16.451], [-0.848, 4.702, 16.458], [-5.78, 6.942, 16.47], [-13.818, 2.002, 16.452], [-1.364, 7.082, 16.476], [-9.408, 2.126, 16.442], [-12.52, -5.061, 16.478], [-2.924, 3.489, 16.458], [-7.853, 5.726, 16.434], [-10.963, -1.47, 16.461], [-4.481, -0.11, 16.44], [-13.106, 3.821, 14.645], [-6.618, 5.169, 14.645], [-9.732, -2.023, 14.645], [-14.663, 0.225, 14.645], [-3.244, -0.674, 14.645], [-8.175, 1.573, 14.645], [-1.687, 2.922, 14.645], [-7.266, -3.146, 14.645], [-2.595, 7.641, 14.645], [-5.709, 0.45, 14.645], [-10.64, 2.697, 14.645], [-13.754, -4.495, 14.645], [-4.152, 4.045, 14.645], [-12.197, -0.899, 14.645], [-14.208, -2.135, 14.454], [-7.721, -0.787, 14.454], [-12.651, 1.461, 14.454], [-1.233, 0.562, 14.454], [-6.164, 2.809, 14.454], [-11.094, 5.057, 14.454], [-4.606, 6.405, 14.454], [-11.419, 0.899, 12.649], [-4.931, 2.248, 12.649], [-9.862, 4.495, 12.649], [-12.976, -2.697, 12.649], [-3.374, 5.843, 12.649], [-6.488, -1.348, 12.649], [0.0, 0.0, 12.649], [-7.396, 3.371, 12.649], [-0.908, 4.72, 12.649], [-5.839, 6.967, 12.649], [-8.953, -0.225, 12.649], [-13.884, 2.023, 12.649], [-2.465, 1.124, 12.649], [-10.51, -3.821, 12.649], [-12.522, -5.057, 12.737], [-7.85, 5.731, 12.737], [-10.965, -1.461, 12.737], [-1.362, 7.08, 12.737], [-4.477, -0.112, 12.737], [-9.408, 2.135, 12.737], [-2.92, 3.484, 12.737], [-9.732, -2.023, 10.83], [-3.244, -0.674, 10.83], [-8.175, 1.573, 10.83], [-13.106, 3.821, 10.83], [-1.687, 2.922, 10.83], [-6.618, 5.169, 10.83], [-14.663, 0.225, 10.83], [-5.709, 0.45, 10.83], [-13.754, -4.495, 10.83], [-4.152, 4.045, 10.83], [-7.266, -3.146, 10.83], [-12.197, -0.899, 10.83], [-2.595, 7.641, 10.83], [-10.64, 2.697, 10.83], [-12.651, 1.461, 10.747], [-6.164, 2.809, 10.747], [-11.094, 5.057, 10.747], [-14.208, -2.135, 10.747], [-4.606, 6.405, 10.747], [-7.721, -0.787, 10.747], [-1.233, 0.562, 10.747], [-9.862, 4.495, 8.856], [-3.374, 5.843, 8.856], [-6.488, -1.348, 8.856], [-11.419, 0.899, 8.856], [0.0, 0.0, 8.856], [-4.931, 2.248, 8.856], [-12.976, -2.697, 8.856], [-5.839, 6.967, 8.856], [-13.884, 2.023, 8.856], [-2.465, 1.124, 8.856], [-7.396, 3.371, 8.856], [-10.51, -3.821, 8.856], [-0.908, 4.72, 8.856], [-8.953, -0.225, 8.856], [-10.965, -1.461, 9.01], [-4.477, -0.112, 9.01], [-9.408, 2.135, 9.01], [-12.522, -5.057, 9.01], [-2.92, 3.484, 9.01], [-7.85, 5.731, 9.01], [-1.362, 7.08, 9.01], [-8.175, 1.573, 7.024], [-1.687, 2.922, 7.024], [-6.618, 5.169, 7.024], [-9.732, -2.023, 7.024], [-14.663, 0.225, 7.024], [-3.244, -0.674, 7.024], [-13.106, 3.821, 7.024], [-4.152, 4.045, 7.024], [-12.197, -0.899, 7.024], [-2.595, 7.641, 7.024], [-5.709, 0.45, 7.024], [-10.64, 2.697, 7.024], [-13.754, -4.495, 7.024], [-7.266, -3.146, 7.024], [-11.094, 5.057, 7.072], [-4.606, 6.405, 7.072], [-7.721, -0.787, 7.072], [-12.651, 1.461, 7.072], [-1.233, 0.562, 7.072], [-6.164, 2.809, 7.072], [-14.208, -2.135, 7.072]]}}], "run_times": ["starting structure from the learned potential PET-MAD, 2 runs (144 to 165 atoms): 93 to 124 s each on 16 vCPUs (AMD EPYC).", "r²SCAN+rVV10 relaxation in our DFT code, 2 runs (144 to 165 atoms): 557 to 2,375 s each on 60 vCPUs (Intel Xeon).", "r²SCAN+rVV10 single point in our DFT code, 2 runs (144 to 165 atoms): 271 to 541 s each on 60 vCPUs (AMD EPYC, Intel Xeon).", "r²SCAN+rVV10 single points on the whole and its two parts in our DFT code, 2 runs (144 to 165 atoms): 399 to 472 s each on 60 vCPUs (AMD EPYC, Intel Xeon)."]}